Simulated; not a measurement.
{"formula": "Hf2TaFe", "space_group": "P4/mmm", "property": "electric field gradients and quadrupole couplings", "method": {"name": "r²SCAN", "program": "dft", "known_error": "In our tests on 74 crystals, none a known magnet or with a U, 83 quadrupole couplings lay typically 10% from the measured ones, but small ones can be far off, and in four salts with nearly degenerate d orbitals Fe's Mössbauer splittings were mostly 1.6 to 3 times too large."}, "notes": ["The gradients are for atoms at rest. Vzz is the tensor's principal value of largest size. A coupling is the size of eQVzz/h, for the isotope's tabulated quadrupole moment Q (Stone, IAEA, INDC(NDS)-0833, 2021).", "Spin–orbit coupling is left out, which can move the gradients at and beside Hf and Ta. In our tests it moved some heavy elements' by next to nothing, and Bi's in Bi₂Se₃ by over half.", "The gradients are those of the magnetic state, whose order, uneven filling of the orbitals or slight distortion can give a site a gradient or an asymmetry that the structure's symmetry forbids. Where it makes a site's atoms differ, the largest is given. An NQR line leaves out the hyperfine field of that order, which would split it.", "The remaining notes are on the crystal's structure and ground state.", "r²SCAN puts the magnetic metals Cr, Fe and Co too low in energy beside many of their compounds, so one that has been made can seem unstable, most of all where that element is among its competing phases.", "r²SCAN can give a metal moments that are too large, or that the real one lacks, and can choose the wrong order."], "caution": "Some of these results are doubtful; see the notes after them.", "structure": {"cell": {"a": 3.159, "c": 7.148}, "sites": [["Hf", "2g", 0, 0, 0.2835], ["Ta", "1c", 0.5, 0.5, 0], ["Fe", "1d", 0.5, 0.5, 0.5]], "relaxed_in": "r²SCAN", "starting_structure": "a calculated one from the Alexandria database"}, "values": {"sites": {"Hf": {"Vzz_1e21_V_per_m2": 1.18, "asymmetry": 0.0, "Vzz_axis": "along c", "isotope": "177Hf", "quadrupole_coupling_size_MHz": 96.3, "highest_NQR_line_MHz": 20.6}, "Ta": {"Vzz_1e21_V_per_m2": 4.14, "asymmetry": 0.0, "isotope": "181Ta", "quadrupole_coupling_size_MHz": 317, "highest_NQR_line_MHz": 68.0}, "Fe": {"Vzz_1e21_V_per_m2": 0.37, "asymmetry": 0.0}}}, "ground_state": {"method": "r²SCAN", "program": "dft", "energy_above_hull_meV_per_atom": 119, "magnetic_order": "ferromagnetic"}, "notes_on_the_results": {"notes": ["At Ta and Fe, a coarser mesh of k-points may change the gradient by up to a quarter, or by 0.04 × 10²¹ V/m² where it is small."]}, "run_times": {"this_property": ["r²SCAN single point with electric field gradients, 2 runs (4 atoms, spin-polarised): 98 s (5,184 k-points) and 3.0 min (13,750 k-points) on 16 vCPUs (Intel Xeon)."]}}